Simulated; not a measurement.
{"formula": "Ge2SiO6", "space_group": "C2/c", "property": "point defect", "of": {"defect": "N on O's site", "site": ["O", "8f", 0.2485, 0.0496, 0.7076]}, "method": {"name": "r²SCAN supercell at one k-point, searched from several starting structures in PBEsol, corrected for its size, and set against HSE06's band edges", "program": "VASP 6.6.1, with our DFT code for the band edges and the permittivity, and pydefect 0.10.1 for the correction", "known_error": "Twenty-four acceptors' levels were 0.26 eV from measured ones on average, and mostly too deep; formation energies were 0.5 eV off for Schottky and Frenkel pairs, nearly all in halides, and a like calculation of neutral oxygen vacancies was 0.8 eV off."}, "notes": ["Only the nearest neighbours are listed, so longer bonds may be left out.", "The remaining notes are on the crystal's structure and ground state.", "The crystal's structure is within 0.1 Å of space group Ibam.", "The gap in r²SCAN is typically 20 to 30% too narrow, by our tests."], "caution": "Some of these results are doubtful; see the notes after them.", "values": {"stable_charges": null, "transition_levels": null, "formation_energy_with_fermi_level_at_valence_band_top_eV": null, "formation_energy_with_fermi_level_in_mid_gap_eV": null}, "structure": {"cell": {"a": 10.689, "b": 11.198, "c": 5.162, "beta": 118.77}, "sites": [["Ge", "8f", 0.2495, 0.0839, 0.378], ["Si", "4e", 0, 0.2509, 0.25], ["O", "8f", 0.0983, 0.3329, 0.537], ["O", "8f", 0.0989, 0.169, 0.1604], ["O", "8f", 0.2485, 0.0496, 0.7076]], "relaxed_in": "r²SCAN", "starting_structure": "a calculated one from the Alexandria database"}, "ground_state": {"method": "r²SCAN", "program": "our DFT code", "energy_above_hull_meV_per_atom": 76, "magnetic_order": "none"}, "notes_on_the_results": {"notes": ["Charges from +1 to −1 were calculated, in a supercell of 72 atoms whose images lie 10.6 Å apart. There, at one mean-value k-point, away from Γ, VASP relaxed ten defect structures with PBEsol, and then, with r²SCAN, the best at each charge that the defect held. A relaxation stops, often at its first step in the second functional, once it is predicted to gain under 4 meV more in the first or 8 meV in the second, and that gain is counted. One that runs out of steps may have up to 50 meV left. The size correction (after Kumagai and Oba) uses a static permittivity of 4.0 to 5.1 by axis. Of three sites it is on the one that is lowest at a charge of −1, by 0.52 and 0.52 eV in PBEsol. Its other charges were started only there, and on another site its levels may differ.", "The band edges are HSE06's, by our DFT code, 5.9 eV apart. Aligned by the mean electrostatic potential, HSE06's valence-band top lies 0.87 eV below r²SCAN's, and its conduction-band bottom 0.36 eV above r²SCAN's, whose gap is 4.68 eV with the supercell's settings. Unless it is said below, a deep level stays put while those edges move, so its depth changes by that edge's shift.", "The defect's levels aren't settled, since at a charge of +1 the whole cell rearranged. Started from the same rearrangement, the perfect supercell gains nothing that matters in PBEsol, so the rearrangement is the defect's own, and reaches too far for this cell.", "The study goes on without counting those runs of the defect, so none of the numbers below is settled. As the Fermi level rises through the gap, the defect's charge goes from 0 to −1. (0/−1) lies 3.29 eV above the valence-band top and 2.61 eV below the conduction-band bottom. A missing state could only deepen the acceptor level.", "At a charge of −1, it has 2 Ge at 1.75 Å, where O had 2 Ge at 1.74 Å. At a charge of 0, with one unpaired electron and 86% of the atoms' spin on one N, it has 2 Ge at 1.84 Å, where O had 2 Ge at 1.74 Å.", "Formation energy, not settled: 2.84 eV with the Fermi level in mid-gap (2.84 eV at the valence-band top and 0.23 eV at the conduction-band bottom), under the conditions of growth that favour the defect most, with chemical potentials, counted from the elements at 0 K, of −1.03 eV for N and −2.73 eV for O, in equilibrium with elemental Ge, N₂ gas at 1000 K and 1 bar and solid GeO₂ from the Materials Project. These energies put the crystal 76 meV per atom above its competing phases of other formulas, so it is taken as level with them, which narrows the chemical potentials' range or fixes them.", "At a charge of −1 the defect can capture a hole from the valence-band top, which frees 3.29 eV. Its luminescence isn't settled, since its levels aren't, so these numbers are only for information. The atoms then move, by 2.1 amu^½ Å in mass-weighted distance, and give 1.10 eV to phonons, so the emission peaks at 2.19 eV. Of that relaxation, 0.35 eV is the correction for the cell's size, mostly for the ions' polarisation beyond it. The motion and its forces are only those within the cell. By the forces that set off that motion, the phonons' mean energy is 78 meV, and so the Huang–Rhys factor is 14. That makes the band 0.69 eV wide at half its height in the cold, and 0.72 eV at 300 K. The two states' parabolas cross 1.1 eV up, which is the classical barrier to capture without light. Any error in HSE06's gap passes into these energies.", "At a charge of +1 at least one starting structure didn't settle, or rearranged the whole cell, and is left out.", "These further numbers aren't settled. Another state at a charge of +1 isn't counted, since the whole cell rearranged. If it is counted, then by r²SCAN's own states, at +1, 0 and −1, (+1/0) lies 0.30 eV above the valence-band top."]}, "run_times": {"this_property": ["Our DFT code, r²SCAN single point, 2 runs (18 atoms): 11 s (45 k-points) and 33 s (144 k-points) on 4 vCPUs (Intel Xeon).", "Our DFT code, HSE06 single point with band energies (18 atoms, 18 k-points, bands at 1 k-point): 44 s on 16 vCPUs (AMD EPYC).", "Our DFT code, r²SCAN single point with band energies (18 atoms, 81 k-points, bands at 4 k-points): 22 s on 4 vCPUs (Intel Xeon Platinum 8488C).", "Our DFT code, r²SCAN DFPT Γ-point phonons, permittivity and Born charges with their ground state (18 atoms, 45 k-points, further k-points of its own for the field's response): 25 s on 16 vCPUs (AMD EPYC).", "pydefect, finite-size charge corrections, 12 runs: 2 to 3 s each on 4 vCPUs (AMD EPYC), summing to 34 s.", "Its runs, timed or not, include those on the perfect crystal, and any on an element, but not those behind its hull of competing phases."]}}